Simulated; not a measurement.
{"formula": "SrTa2V2O11", "space_group": "Cm", "property": "surface energy and band edges", "of": {"face": "(0 0 1)", "terminations": ["half a plane of SrO2, with V at 1.62 Å and 2 O at 2.00 Å beneath it as cut", "half a plane of SrO2, with V at 1.62 Å beneath it as cut"]}, "method": {"name": "r²SCAN on a slab, with HSE06 for the band edges that are marked so", "program": "dft", "known_error": "In our tests on ten faces, ionisation energies were on average 0.4 eV off in HSE06 and 0.8 in r²SCAN, and up to 1.1 and 1.7 too low (MgO), and seven faces' affinities 0.3 and 0.4 eV off on average, and up to 0.9 and 1.2; the surface energy is untested."}, "notes": ["The cut leaves half of one plane on each side, and a face that ends in a whole plane can have very different values.", "The cut breaks 17.0 Sr–O (2.58 to 2.94 Å) bonds per nm², for the two new faces together.", "The slab's two sides differ, so its energy and stress are their means, and any pair of numbers is in the order of the terminations.", "The slab is bare and stoichiometric. A learned potential (PET-OMat) chose its cut and starting positions, from which r²SCAN relaxed it, with its middle held. A reconstruction may have been missed.", "The values leave out spin–orbit coupling.", "The remaining notes are on the crystal's structure and ground state.", "In our tests on thirteen oxides of pentavalent V, the gap in r²SCAN was from 13% narrower than the measured one to 30% wider, and more often wider."], "caution": "Some of these results are doubtful; see the notes after them.", "structure": {"cell": {"a": 9.527, "b": 5.549, "c": 9.514, "beta": 109.22}, "sites": [["Sr", "2a", 0, 0, 0], ["Ta", "2a", 0.0859, 0, 0.3893], ["Ta", "2a", 0.8267, 0, 0.6119], ["V", "2a", 0.3656, 0, 0.1852], ["V", "2a", 0.5732, 0, 0.8155], ["O", "2a", 0.2314, 0, 0.2703], ["O", "2a", 0.2725, 0, 1.0067], ["O", "2a", 0.5995, 0, -0.0059], ["O", "2a", 0.746, 0, 0.7883], ["O", "2a", 0.9286, 0, 0.4703], ["O", "4b", 0.1931, 0.2504, 0.5156], ["O", "4b", 0.4743, 0.2596, 0.2268], ["O", "4b", 0.4739, 0.2594, 0.7453]], "relaxed_in": "r²SCAN", "starting_structure": "a calculated one from the Open Quantum Materials Database", "slab": {"atoms": 96, "thickness_A": 27.0, "surface_cell": {"a": 5.51, "b": 9.59, "gamma": 90.4}}}, "values": {"mean_surface_energy_J_per_m2": 0.56, "ionisation_energy_eV": [6.2, 6.07], "electron_affinity_eV": [3.03, 2.9], "ionisation_energy_hse06_eV": [6.91, 6.77], "electron_affinity_hse06_eV": [2.69, 2.55], "mean_tensile_surface_stress_averaged_over_directions_N_per_m": 0.2, "outer_atoms_move_out_from_slab_middle_A": [{"Sr": -0.34, "O": -0.02}, {"O": -0.02, "Sr": -0.34}]}, "ground_state": {"method": "r²SCAN", "program": "dft", "energy_above_hull_meV_per_atom": 0, "magnetic_order": "none"}, "notes_on_the_results": {"notes": ["The surface energy isn't converged with thickness: a thinner slab gives 0.61 J/m²."]}, "run_times": {"this_property": ["The learned potential PET-OMat, first guess at the structure, which DFT may not use (16 atoms): 11 s on 4 vCPUs (AMD EPYC).", "The learned potential PET-OMat, screening and relaxations of candidate slabs, 4 runs (at most 128 atoms): from 4.5 min (1 face) to 24 min (13 faces) on 16 vCPUs (AMD EPYC), summing to 44 min.", "r²SCAN single point, 16 runs: from 14 s (32 atoms, 36 k-points) to 6.5 min (96 atoms, 40 k-points, cell with vacuum) on 16 vCPUs (AMD EPYC), summing to 31 min.", "r²SCAN single point, 3 runs (16 atoms): from 24 s (64 k-points) to 27 s (72 k-points) on 4 vCPUs (AMD EPYC), summing to 76 s.", "r²SCAN relaxation in a fixed cell, 4 runs (6 k-points, cell with vacuum): from 31 s (48 atoms, 8 steps) to 1.8 min (80 atoms, 13 steps) on 16 vCPUs (AMD EPYC), summing to 4.4 min.", "r²SCAN single point with band energies, 2 runs (12 k-points, bands at 22 k-points, cell with vacuum): 2.2 min (80 atoms) and 2.5 min (96 atoms) on 16 vCPUs (AMD EPYC).", "r²SCAN single point with band energies, 2 runs (16 atoms, bands at 1 k-point): 12 s (24 k-points) and 14 s (32 k-points) on 4 vCPUs (AMD EPYC).", "HSE06 single point with band energies (16 atoms, 24 k-points, bands at 1 k-point): 32 s on 16 vCPUs (AMD EPYC).", "HSE06 single point (64 atoms, 6 k-points, cell with vacuum): 27 min on 16 vCPUs (AMD EPYC).", "Together these used 30 vCPU-hours.", "These runs were for 4 cuts of its faces together."]}}